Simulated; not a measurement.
{"subject": "Diffusion of one Cl adatom on Pt(100)", "series": ["Adatoms on Pt(100), in which the adatom changes", "Cl adatoms on metals' fcc (100) faces, in which the substrate's metal changes"], "substrate": "The cell has Pt₈₀ and one adatom, in 11.10 × 11.10 Å at 90°, and is 23.4 Å high. It was cut from the fcc crystal (a = 3.926 Å in r²SCAN+rVV10), with close-packed rows along x, and its lowest 32 atoms are held. The clean slab was relaxed in each semilocal method, also from one random shake, which found nothing lower by over 0.02 eV. No other reconstruction was tried, whatever the real face does.", "method": {"r²SCAN+rVV10": "Plane-wave PAW in the DFT code, with a cutoff of 570 eV (the middle of a smooth one), 3 × 3 k-points centred on Γ, Gaussian smearing of 0.15 eV extrapolated to zero, and a dipole correction. Sites and saddles were run without spin, unless a test of each found a lower magnetic state. Each site and saddle is converged to 0.03 eV/Å on DFT's own forces, and each saddle's DFT curvature along its path is negative or nearly zero, unless a doubt says otherwise. Forces had an SCF tolerance of 1e-6 eV an atom, which is looser than the default. Each energy had the default, and the program's search for lower electronic states.", "PBEsol": "Converged in the same way at its own lattice constant (-0.2%), with a cutoff of 420 eV. Its points began at r²SCAN+rVV10's, and it had no search of its own for other sites or paths.", "RPBE": "Converged in the same way at its own lattice constant (+1.7%), with a cutoff of 420 eV. Its points began at r²SCAN+rVV10's, and it had no search of its own for other sites or paths.", "search": "The learned potential PET-MAD-S v1.6.0 and then PET-OMat-S v1.0.0, corrected to this case's 7 r²SCAN+rVV10 points, proposed the structures. From 5 unlike places it found 1 site and traced 1 path between sites. Exchange with the surface's atoms isn't covered. Every energy here is DFT's, but which sites a saddle joins, and the stability of each point in other directions, rest on that corrected potential.", "left_out": "The energies have no zero-point or thermal part, and no spin–orbit coupling. The cell is neutral, and the surface has no defects but those named."}, "known_errors": ["Against 87 measured barriers on flat faces, mostly of metals, r²SCAN+rVV10's median error is 26% (0.08 eV), more often too high than too low, which misses our mark of 20%. Between cases that share an adatom or a substrate and differ by over 0.1 eV, it has the right order in 169 of 186 pairs, with a mean error of 47% of the mean difference. The measurements have errors too, and those of different laboratories sometimes differ severalfold. On the 67 that all three have, the median errors are 25% in r²SCAN+rVV10, 26% in PBEsol and 19% in RPBE.", "Against 26 measured adsorption energies of metal atoms, nearly all on metals, r²SCAN+rVV10's median error is 26% (0.53 eV; always guessing the measured median gives 15%), and it binds too strongly in 21. That misses our mark of 10%.", "A harder search from other starts, begun on another potential, was made for 24 random cases of this sort. It changed none of 31 barriers by over 0.03 eV, and 2 more had a value in only one of the searches. Rearranged structures are only met by chance, and it met one over 0.1 eV below the usual search's lowest in 1 of those cases. In one its lowest site was 1.6 eV (20%) higher.", "In 15 random cases on flat metals, two more layers with a finer k-mesh and more vacuum changed barriers by a mean of 0.01 eV (2% of their mean size) and at most 0.03 eV, and adsorption energies by a mean of 0.04 eV (1% or less of their mean size) and at most 0.14 eV. In 1 case the larger cell gave no barrier. In one more the two cells' lowest sites were unlike structures, 2.8 eV apart.", "In 11 random cases on flat metals, a wider cell changed barriers by a mean of 0.01 eV (3% of their mean size) and at most 0.07 eV, and adsorption energies by a mean of 0.04 eV (1% of their mean size) and at most 0.11 eV. In one more the two cells' lowest sites were unlike structures, 1.1 eV apart."], "meanings": "An adsorption energy is from the clean slab and the free atom, and is negative where the atom binds. A barrier for hopping is the highest saddle on the lowest route that was found from the adatom's lowest site to a copy of it, less that site's energy. A structure counts as rearranged, and not as a site, if an atom of the slab has left its place, or if the adatom lies over 2 Å below where it would touch the slab from above (by covalent radii).", "energies_eV": {"barrier for hopping, in the easiest direction": {"r²SCAN+rVV10": 0.258, "PBEsol": 0.217, "RPBE": 0.287}, "adsorption energy": {"r²SCAN+rVV10": -3.478, "PBEsol": -3.527, "RPBE": -2.775}}, "agreement_between_methods": ["The barrier for hopping spans 0.070 eV among these 3 methods, or 28% of their mean size.", "The adsorption energy spans 0.752 eV among these 3 methods, or 23% of their mean size.", "They agree on the sign of each energy that more than one of them gives."], "rates_per_second": {"about": "At 25, 100, 250 and 400 °C, for crossing one copy of that saddle from the site that its barrier counts from, by transition-state theory with no tunnelling or recrossing. Every method takes r²SCAN+rVV10's prefactors, which treat the adatom alone, on a held slab, as a quantum harmonic oscillator. The prefactors haven't been checked against measurements, and an error of 0.1 eV in a barrier changes a rate 49-fold at 25 °C and 5.6-fold at 400 °C.", "hopping, in the easiest direction": {"prefactor": "5.8e12, 5.7e12, 5.6e12, 5.6e12 (from vibrations of 2.3, 6.2 and 7.9 THz at the site, and 3.0 and 6.9 THz across the saddle)", "r²SCAN+rVV10": "2.5e8, 1.9e9, 1.8e10, 6.5e10", "PBEsol": "1.3e9, 6.7e9, 4.6e10, 1.3e11", "RPBE": "8.2e7, 7.6e8, 9.7e9, 4.0e10", "fastest_over_slowest": "15, 8.8, 4.7, 3.3"}}, "routes_in_r²SCAN+rVV10": {"barrier for hopping, in the easiest direction": "Routes of this height span the whole plane. On the corrected potential one of them has 2 moves, of 2.0 and 2.0 Å, and advances by (2.8, 0.0) Å."}, "sites_and_saddles_in_r²SCAN+rVV10": {"lowest site": {"place": "a bridge", "nearest_neighbours_A": "2 Pt at 2.34", "height_over_the_clean_slab's_outermost_atom_A": 1.9, "most_displaced_atom_of_the_slab": "Pt, by 0.20 Å", "adatom's_Bader_charge_e": -0.31, "adatom's_Hirshfeld_moment_muB": 0.0, "change_in_the_work_function_eV": -0.04, "atoms_around_the_adatom_A": "Cl 0.00 0.00 0.00; Pt 0.00 1.53 -1.77; Pt 0.00 -1.53 -1.77; Pt -2.82 1.40 -1.91; Pt -2.82 -1.40 -1.91; Pt 2.82 -1.40 -1.91; Pt 2.82 1.40 -1.91; Pt 1.37 0.00 -3.77; Pt -1.36 0.00 -3.77"}, "saddle of the hop": {"energy_over_the_lowest_site_eV": 0.258, "place": "0.4 Å from a fourfold hollow", "nearest_neighbours_A": "1 Pt at 2.37, 2 Pt at 2.62", "height_over_the_clean_slab's_outermost_atom_A": 1.67, "most_displaced_atom_of_the_slab": "Pt, by 0.22 Å", "adatom's_Bader_charge_e": -0.33, "adatom's_Hirshfeld_moment_muB": 0.0, "change_in_the_work_function_eV": -0.1, "adatom's_rough_share_of_the_motion_along_the_path": 0.88, "atoms_around_the_adatom_A": "Cl 0.00 0.00 0.00; Pt 1.24 -1.24 -1.59; Pt 1.12 1.73 -1.61; Pt -1.74 -1.12 -1.61; Pt -1.76 1.76 -1.69; Pt -0.28 0.28 -3.56"}}, "clean_surface": {"work_function_eV": {"r²SCAN+rVV10": 5.83, "PBEsol": 5.8, "RPBE": 5.51}, "top_layer's_d_band_centre_from_the_Fermi_level_eV": {"r²SCAN+rVV10": {"Pt": -2.22}}}, "free_atom": {"moment_muB": {"r²SCAN+rVV10": 1.0, "PBEsol": 1.0, "RPBE": 1.0}}, "run_times": ["r²SCAN+rVV10 relaxation of a bulk metal in the DFT code (1 atoms): 10 s on 8 vCPUs (AMD EPYC).", "r²SCAN+rVV10 relaxation of a clean slab (80 atoms): 942 s on 16 vCPUs (AMD EPYC).", "search for sites and paths on the learned potential PET-MAD-S v1.6.0 (81 atoms): 58 s on 8 vCPUs (Intel Xeon).", "r²SCAN+rVV10 single points that steer the search in the DFT code, 2 runs (81 atoms): 16 to 18 s each on one H100.", "search for sites and paths on the learned potential PET-OMat-S v1.0.0, corrected to the DFT points so far, 3 runs (81 atoms): 64 to 71 s each on 8 vCPUs (AMD EPYC, Intel Xeon).", "r²SCAN+rVV10 points that settle a minimum, and its search for lower states, in the DFT code (81 atoms): 51 s on one H100.", "r²SCAN+rVV10 points that settle a saddle, and its search for lower states, in the DFT code (81 atoms): 59 s on one H100.", "r²SCAN+rVV10 single point of a clean slab, with the search for lower states, in the DFT code (80 atoms): 872 s on 16 vCPUs (AMD EPYC).", "r²SCAN+rVV10 states of a free atom in the DFT code (1 atoms): 914 s on 8 vCPUs (Intel Xeon).", "r²SCAN+rVV10 single points for the adatom's vibrations in the DFT code, 2 runs (81 atoms): 29 s each on one H100.", "PBEsol relaxation of a bulk metal in the DFT code (1 atoms): 7 s on 8 vCPUs (AMD EPYC).", "PBEsol relaxation of a clean slab, 2 runs (80 atoms): 21 to 359 s each on 16 vCPUs (AMD EPYC).", "PBEsol single point of a clean slab, with the search for lower states, in the DFT code (80 atoms): 288 s on 16 vCPUs (AMD EPYC).", "PBEsol states of a free atom in the DFT code (1 atoms): 29 s on 8 vCPUs (AMD EPYC).", "PBEsol points that settle a minimum, and its search for lower states, in the DFT code (81 atoms): 28 s on one H100.", "PBEsol points that settle a saddle, and its search for lower states, in the DFT code (81 atoms): 35 s on one H100.", "RPBE relaxation of a bulk metal in the DFT code (1 atoms): 8 s on 8 vCPUs (AMD EPYC).", "RPBE relaxation of a clean slab, 2 runs (80 atoms): 20 to 306 s each on 16 vCPUs (AMD EPYC).", "RPBE single point of a clean slab, with the search for lower states, in the DFT code (80 atoms): 298 s on 16 vCPUs (AMD EPYC).", "RPBE states of a free atom in the DFT code (1 atoms): 31 s on 8 vCPUs (AMD EPYC).", "RPBE points that settle a minimum, and its search for lower states, in the DFT code (81 atoms): 37 s on one H100.", "RPBE points that settle a saddle, and its search for lower states, in the DFT code (81 atoms): 49 s on one H100."]}